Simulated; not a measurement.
{"formula": "Ti2Ni2InBi", "space_group": "I-42d", "property": "refractive index and optical absorption", "method": {"name": "r²SCAN by independent particles, moved to HSE06's gap, without excitons, local fields, phonons or spin–orbit coupling", "program": "dft", "known_error": "In our tests on 54 crystals with direct gaps over 1.2 eV, it missed the refractive index measured below the gap by 3% on average, while Abbe numbers were about a quarter too high, and absorption near the edge was often only half the measured."}, "notes": ["If p, d or f levels of Bi form a band edge, spin–orbit coupling mixes them, which can brighten a weak or forbidden transition, though not one that parity forbids.", "The onsets share the error of HSE06's gap. In our tests on eight compounds of Cr, Fe, Co or Ni without moments, HSE06's gap was always wider than the measured one, by 0.5 to 2.3 eV, about as much as it lay above plain r²SCAN's.", "The remaining notes are on the crystal's structure and ground state.", "Without spin–orbit coupling, the gap in r²SCAN of a compound of Pb, Bi or Po can be far wider than the real one, as it is in PbTe and Bi₂Te₃."], "structure": {"cell": {"a": 5.971, "c": 11.973}, "sites": [["Ti", "8c", 0, 0, 0.2436], ["Ni", "8d", 0.2489, 0.25, 0.125], ["In", "4a", 0, 0, 0], ["Bi", "4b", 0, 0, 0.5]], "relaxed_in": "r²SCAN", "starting_structure": "a calculated one from the Open Quantum Materials Database"}, "values": {"refractive_index_at_long_wavelengths": 4.91, "electronic_permittivity": 24.1, "refractive_index_at_589_nm": 4.4, "refractive_index_at_589_nm_by_polarisation": {"across c": 4.43, "along c": 4.32}, "birefringence_at_long_wavelengths": 0.013, "birefringence_at_589_nm": 0.114, "abbe_number": null, "onset_of_direct_absorption_at_1_per_μm_eV": 0.88, "onset_above_band_gap_eV": 0.36, "onset_of_direct_absorption_at_10_per_μm_eV": 1.25, "direct_absorption_at_589_nm_per_μm": 65, "efficiency_of_an_ideal_solar_cell_0.5_μm_thick_by_direct_absorption_percent": 11.9}, "ground_state": {"method": "r²SCAN", "program": "dft", "energy_above_hull_meV_per_atom": 0, "magnetic_order": "none"}, "notes_on_the_results": {"notes": ["Every transition is moved up by 0.05 eV, which makes the least direct gap 0.52 eV, as in HSE06. That is also its band gap.", "The transition across r²SCAN's least direct gap, at Γ, is forbidden or nearly so: its Kane energy 2|p|²/m is under 0.01 eV. The first transition at that point whose mean Kane energy is 1 eV or more lies 1.24 eV higher.", "Direct absorption that is under 1 per μm, but can still matter in a thick piece, begins at the least direct gap of 0.52 eV.", "The polarisations' onsets lie close together: their spread, from where one reaches 1 per μm to where all do, is 0.04 eV.", "Up to 8 eV, the mean ε₂, smoothed, has peaks of 32 at 1.7 eV and 19 at 3.9 eV.", "Light of 589 nm lies above the direct gap, so the index there is the real part of a complex one, which we haven't tested and which can change fast with the wavelength. The mean index doesn't rise from 656 nm to 486, where it is 4.86 and 3.57, so it has no Abbe number.", "Sunlight (AM1.5G) offers 66.2 mA/cm² above the band gap of 0.52 eV, of which a film 500 nm thick on a mirror, with no reflection at its front, absorbs 51.3. With only the radiative loss of a perfect absorber with that gap, a film's efficiency would be 11.9%."]}, "run_times": {"this_property": ["HSE06 single point with band energies (12 atoms, 75 k-points, bands at 6 k-points): 59 s on 16 vCPUs (AMD EPYC).", "r²SCAN single point with independent-particle optics, 2 runs (12 atoms, 147 k-points): 32 s (1 k-point for the optics, 55 empty bands) and 11 min (83 empty bands) on 4 vCPUs (AMD EPYC).", "Together these used 61 vCPU-minutes."]}}